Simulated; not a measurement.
{"material": "VPt₃ on ZnO(0001)", "family": "contacts to zinc oxide and gallium oxide", "design": {"semiconductor": "ZnO", "face": "(0001)", "contact": "VPt3"}, "name": "VPt₃ on ZnO(0001)", "semiconductor": "ZnO", "semiconductor_face": "(0001)", "contact": "VPt3", "contact_structure": "relaxed from COD 2311011", "contact_space_group": "I4/mmm", "spin": "none, so any magnetic order is left out", "terminating_element": null, "segregated_element": null, "method": "Periodic cells of alternating semiconductor and contact, each with two interfaces and its own orientation of the contact, which takes the strain. The learned potential PET-MAD chose each cell's endings and arrangement. Our DFT code then relaxed all but the semiconductor's middle in r²SCAN (PAW, 480 eV). A barrier joins r²SCAN's Fermi level to the bulk's HSE06 band edges through the electrostatic potential in that middle, with spin–orbit coupling in the valence edge. It is the named face's, and the interface energy is the mean of that face's and the opposite one's. The interface energy is against the bulk semiconductor and the strained contact, whose strain energy is the learned potential's, at the chemical potentials given, which are in the middle of any range that is left free, and against the pure element for any added atoms. That with no reservoir has each cell at the potentials that favour it least, of those that the two crystals allow. A relaxation has settled once its forces are under 0.12 eV/Å and the next step promises under 0.03 eV, or once they are under 0.35 eV/Å and two steps have gained under 0.03 eV.", "check_against_measurements": {"summary": "This method failed its comparison with measurements on such contacts. Against published electron barriers of 28 contacts on ZnO and β-Ga₂O₃, it was 0.57 eV off (root mean square), and 0.28 eV too low on average. The difference between two contacts was 0.75 eV off, which is worse than the 0.25 eV of predicting none, as it makes barriers vary with the metal far more than measured ones do. Compounds and interface energies are unchecked. That comparison came before the search was made to favour stoichiometric faces, and a rerun of most of its cases was still worse than predicting none. The calculated gaps of ZnO and β-Ga₂O₃ are only 2.50 and 4.19 eV, against a measured 3.35 (as quoted in Allen's thesis, University of Canterbury, 2008) and 4.88 (as quoted by Mock et al., Physical Review B 96, 245205, 2017), so hole barriers are probably too low. So these values are this method's, and aren't known to be a real contact's.", "properties": {}}, "notes": ["on this polar face the barrier is rough, as the potential's slope in the semiconductor's middle is followed in a straight line to the face", "every interface is clean and at 0 K; the search lets the outer 3 to 4 Å of each crystal mix, which for a reactive metal can take up most or all of the contact, as that may be only 11 Å thick", "the search is short and can miss the lowest arrangement, and the barriers have no image lowering or band bending", "the k-mesh is shifted to leave out the zone's centre, so states at a band's very edge aren't sampled; a negative barrier means that the Fermi level lies in the band, and its size is rough", "VASP supplied the band edges' small steps from the k-mesh to the true extrema, and the spin–orbit shift", "in choosing the cells, any more or less O than a stoichiometric face has was priced at whichever end of the semiconductor's range of chemical potentials favours it least", "the search could add or remove outer atoms, so the element that meets the contact needn't be the one that usually ends this face"], "caution": "Some of these results are doubtful; see the notes after them.", "electron_barrier_eV": -1.17, "hole_barrier_eV": 3.67, "hse06_band_gap_eV": 2.5, "interface_energy_J_per_m2": 1.21, "interface_energy_with_no_reservoir_J_per_m2": 1.56, "values_are": "means over the cells", "cells_without_a_result": 0, "barrier_standard_error_eV": 0.19, "barrier_standard_error_is": "from the 0.27 eV by which such a contact's cells usually scatter", "chemical_potentials_against_the_elements_eV": {"Zn": -1.64, "O": -1.64, "V": -0.98, "Pt": -0.33}, "cells": [{"contact_face": "(112)", "contact_strains_percent": [2.6, 1.8], "area_angstrom2": 54.5, "formula": "O54Pt31V12Zn54", "electron_barrier_eV": -1.17, "hole_barrier_eV": 3.67, "interface_energy_J_per_m2": 1.26, "rough_electron_barrier_at_the_opposite_face_eV": 1.79, "k_mesh": [6, 4, 1], "largest_force_eV_per_angstrom": 0.084, "relaxation_settled": true, "thickest_mixed_layer_angstrom": 2.5, "contact_atoms": 43, "contact_atoms_over_3.6_angstrom_from_the_semiconductors": 21, "structure_from_the_learned_potential": {"lattice_angstrom": [[0.0, 5.61, 0.0], [-9.716, 0.0, 0.0], [-3.249, -0.003, 36.422]], "species": ["V", "V", "Pt", "Pt", "Pt", "Pt", "Pt", "Pt", "Pt", "Zn", "Zn", "V", "V", "O", "O", "O", "O", "O", "O", "Zn", "Zn", "Zn", "Zn", "O", "O", "O", "O", "O", "O", "Zn", "Zn", "Zn", "Zn", "Zn", "Zn", "O", "O", "O", "O", "O", "O", "Zn", "Zn", "Zn", "Zn", "Zn", "Zn", "O", "O", "O", "O", "O", "O", "Zn", "Zn", "Zn", "Zn", "Zn", "Zn", "O", "O", "O", "O", "O", "O", "Zn", "Zn", "Zn", "Zn", "Zn", "Zn", "O", "O", "O", "O", "O", "O", "Zn", "Zn", "Zn", "Zn", "Zn", "Zn", "O", "O", "O", "O", "O", "O", "Zn", "Zn", "Zn", "Zn", "Zn", "Zn", "Zn", "O", "O", "O", "O", "Zn", "O", "Zn", "Zn", "Zn", "O", "Zn", "Zn", "O", "O", "O", "O", "O", "V", "Zn", "Zn", "Zn", "Zn", "O", "V", "Pt", "Pt", "Pt", "Pt", "Pt", "Pt", "Zn", "Pt", "Pt", "Pt", "Pt", "Pt", "V", "V", "Pt", "V", "V", "Pt", "Pt", "Pt", "Pt", "Pt", "Pt", "V", "V", "Pt", "Pt", "Pt", "Pt", "Pt", "Pt"], "cartesian_positions_angstrom": [[-4.345, 0.58, -14.476], [-9.352, 0.542, -14.352], [-1.96, 1.969, -14.371], [-1.857, 4.768, -14.334], [-6.724, 4.802, -14.278], [-6.565, 1.992, -14.248], [-4.297, 3.5, -13.942], [-9.176, 3.41, -13.882], [-8.281, 1.264, -12.15], [-1.108, 2.162, -12.087], [-5.934, 0.437, -12.097], [-8.388, 4.441, -11.711], [-3.989, 3.807, -11.62], [-2.352, 3.615, -11.244], [-6.88, 4.061, -11.127], [-4.363, 5.444, -11.151], [-4.771, 2.514, -10.76], [-9.517, 3.917, -10.568], [-1.572, 1.036, -10.55], [-6.715, 2.253, -10.166], [-1.414, 4.815, -9.963], [-3.427, 1.284, -9.976], [-9.388, 1.631, -9.926], [-6.504, 1.937, -8.284], [-3.28, 1.804, -8.126], [-1.619, 4.648, -8.078], [-9.682, 1.851, -8.079], [-4.836, 4.708, -8.105], [-8.102, 4.714, -8.046], [-6.463, 0.0, -7.653], [-4.879, 2.872, -7.584], [-1.649, 2.741, -7.533], [-8.071, 2.897, -7.487], [-9.67, 5.563, -7.422], [-3.284, 5.539, -7.414], [-6.469, 0.025, -5.576], [-8.093, 2.806, -5.512], [-3.229, -0.006, -5.462], [-4.861, 2.802, -5.571], [-0.013, 0.001, -5.465], [-1.628, 2.791, -5.556], [-8.062, 4.694, -4.929], [0.0, 1.881, -4.907], [-4.89, 4.67, -4.933], [-6.467, 1.862, -4.922], [-1.618, 4.648, -4.897], [-3.258, 1.878, -4.913], [-8.097, 4.675, -2.929], [0.0, 1.87, -2.929], [-4.858, 4.675, -2.929], [-6.478, 1.87, -2.929], [-1.619, 4.675, -2.929], [-3.239, 1.87, -2.929], [-6.478, 0.0, -2.296], [-8.097, 2.805, -2.296], [-3.239, 0.0, -2.296], [-4.858, 2.805, -2.296], [0.0, 0.0, -2.296], [-1.619, 2.805, -2.296], [-6.478, 0.0, -0.316], [-8.097, 2.805, -0.316], [-3.239, 0.0, -0.316], [-4.858, 2.805, -0.316], [0.0, 0.0, -0.316], [-1.619, 2.805, -0.316], [-8.097, 4.675, 0.316], [0.0, 1.87, 0.316], [-4.858, 4.675, 0.316], [-6.478, 1.87, 0.316], [-1.619, 4.675, 0.316], [-3.239, 1.87, 0.316], [-8.097, 4.675, 2.296], [0.0, 1.87, 2.296], [-4.858, 4.675, 2.296], [-6.478, 1.87, 2.296], [-1.619, 4.675, 2.296], [-3.239, 1.87, 2.296], [-6.478, 0.0, 2.929], [-8.097, 2.805, 2.929], [-3.239, 0.0, 2.929], [-4.858, 2.805, 2.929], [0.0, 0.0, 2.929], [-1.619, 2.805, 2.929], [-6.493, 0.004, 4.922], [-8.102, 2.804, 4.934], [-3.234, -0.009, 4.971], [-4.871, 2.802, 4.922], [-0.003, 0.006, 4.924], [-1.601, 2.804, 4.933], [-8.109, 4.673, 5.512], [0.009, 1.859, 5.542], [-4.896, 4.664, 5.478], [-6.487, 1.866, 5.523], [-1.584, 4.659, 5.51], [-3.238, 1.9, 5.471], [-3.244, 5.62, 7.727], [-3.24, 1.897, 7.49], [-8.127, 4.672, 7.504], [-6.472, 1.856, 7.524], [-9.703, 1.84, 7.555], [0.015, 5.606, 8.202], [-1.597, 4.673, 7.566], [-6.518, -0.006, 8.121], [-8.089, 2.8, 8.061], [-4.864, 2.816, 8.131], [-4.888, 4.693, 7.512], [-1.61, 2.782, 8.154], [-5.264, 4.451, 11.136], [-7.914, 3.022, 10.061], [-4.886, 2.882, 10.061], [-6.742, -0.042, 10.114], [-1.61, 2.647, 10.082], [-9.528, 5.473, 10.248], [-8.076, 4.499, 10.906], [-6.31, 1.757, 10.93], [-3.279, 2.319, 11.118], [-1.178, 4.213, 11.205], [-0.321, 1.613, 11.256], [-4.23, 0.511, 11.392], [-4.318, 0.576, 13.156], [-6.801, 4.762, 13.183], [-9.185, 3.416, 13.036], [-4.316, 3.323, 13.311], [-6.782, 1.937, 13.346], [-1.926, 1.987, 13.34], [-2.008, 4.815, 13.405], [-9.223, 0.561, 13.488], [-5.158, 4.788, 15.499], [-5.179, 1.961, 15.57], [-0.333, 4.764, 15.596], [-0.298, 2.014, 15.56], [-7.552, 0.512, 15.54], [-2.756, 3.362, 15.518], [-7.632, 3.406, 15.486], [-2.719, 0.616, 15.567], [-1.145, 0.574, 17.737], [-6.007, 0.564, 17.669], [-5.982, 3.411, 17.737], [-1.121, 3.352, 17.816], [-3.552, 1.996, 17.771], [-8.402, 1.991, 17.709], [-3.535, 4.766, 17.736], [-8.427, 4.769, 17.751], [-9.274, 3.377, 19.978], [-4.388, 3.404, 19.965], [-4.446, 0.562, 19.884], [-9.292, 0.602, 19.918], [-1.995, 4.771, 20.031], [-6.864, 4.77, 19.957], [-2.006, 1.985, 20.073], [-6.876, 2.003, 19.932]]}, "structure_relaxed_in_r2scan": {"lattice_angstrom": [[0.0, 5.61, 0.0], [-9.716, 0.0, 0.0], [-3.192, 0.013, 36.372]], "species": ["V", "V", "Pt", "Pt", "Pt", "Pt", "Pt", "Pt", "Pt", "Zn", "Zn", "V", "V", "O", "O", "O", "O", "O", "O", "Zn", "Zn", "Zn", "Zn", "O", "O", "O", "O", "O", "O", "Zn", "Zn", "Zn", "Zn", "Zn", "Zn", "O", "O", "O", "O", "O", "O", "Zn", "Zn", "Zn", "Zn", "Zn", "Zn", "O", "O", "O", "O", "O", "O", "Zn", "Zn", "Zn", "Zn", "Zn", "Zn", "O", "O", "O", "O", "O", "O", "Zn", "Zn", "Zn", "Zn", "Zn", "Zn", "O", "O", "O", "O", "O", "O", "Zn", "Zn", "Zn", "Zn", "Zn", "Zn", "O", "O", "O", "O", "O", "O", "Zn", "Zn", "Zn", "Zn", "Zn", "Zn", "Zn", "O", "O", "O", "O", "Zn", "O", "Zn", "Zn", "Zn", "O", "Zn", "Zn", "O", "O", "O", "O", "O", "V", "Zn", "Zn", "Zn", "Zn", "O", "V", "Pt", "Pt", "Pt", "Pt", "Pt", "Pt", "Zn", "Pt", "Pt", "Pt", "Pt", "Pt", "V", "V", "Pt", "V", "V", "Pt", "Pt", "Pt", "Pt", "Pt", "Pt", "V", "V", "Pt", "Pt", "Pt", "Pt", "Pt", "Pt"], "cartesian_positions_angstrom": [[-4.312, 0.61, -14.493], [-9.409, 0.524, -14.322], [-1.983, 1.991, -14.377], [-1.851, 4.755, -14.314], [-6.692, 4.817, -14.279], [-6.55, 1.987, -14.242], [-4.293, 3.486, -13.955], [-9.116, 3.476, -13.865], [-8.246, 1.317, -12.145], [-1.065, 2.148, -12.112], [-5.891, 0.499, -12.125], [-8.401, 4.55, -11.686], [-4.001, 3.815, -11.635], [-2.362, 3.627, -11.276], [-6.935, 4.014, -11.118], [-4.376, 5.435, -11.133], [-4.762, 2.501, -10.787], [-9.527, 3.972, -10.573], [-1.586, 1.063, -10.548], [-6.703, 2.259, -10.151], [-1.446, 4.831, -9.992], [-3.424, 1.305, -9.978], [-9.404, 1.646, -9.942], [-6.503, 1.92, -8.275], [-3.284, 1.799, -8.119], [-1.626, 4.642, -8.1], [-9.685, 1.843, -8.084], [-4.838, 4.694, -8.094], [-8.1, 4.697, -8.023], [-6.463, -0.009, -7.648], [-4.881, 2.861, -7.573], [-1.649, 2.739, -7.547], [-8.075, 2.877, -7.48], [-9.678, 5.555, -7.436], [-3.281, 5.536, -7.419], [-6.469, 0.021, -5.564], [-8.095, 2.797, -5.5], [-3.229, -0.012, -5.46], [-4.863, 2.796, -5.558], [-0.016, -0.005, -5.469], [-1.628, 2.786, -5.561], [-8.066, 4.689, -4.94], [-0.003, 1.873, -4.915], [-4.889, 4.667, -4.94], [-6.469, 1.858, -4.922], [-1.618, 4.642, -4.904], [-3.256, 1.872, -4.921], [-8.097, 4.675, -2.929], [0.0, 1.87, -2.929], [-4.858, 4.675, -2.929], [-6.478, 1.87, -2.929], [-1.619, 4.675, -2.929], [-3.239, 1.87, -2.929], [-6.478, 0.0, -2.296], [-8.097, 2.805, -2.296], [-3.239, 0.0, -2.296], [-4.858, 2.805, -2.296], [0.0, 0.0, -2.296], [-1.619, 2.805, -2.296], [-6.478, 0.0, -0.316], [-8.097, 2.805, -0.316], [-3.239, 0.0, -0.316], [-4.858, 2.805, -0.316], [0.0, 0.0, -0.316], [-1.619, 2.805, -0.316], [-8.097, 4.675, 0.316], [0.0, 1.87, 0.316], [-4.858, 4.675, 0.316], [-6.478, 1.87, 0.316], [-1.619, 4.675, 0.316], [-3.239, 1.87, 0.316], [-8.097, 4.675, 2.296], [0.0, 1.87, 2.296], [-4.858, 4.675, 2.296], [-6.478, 1.87, 2.296], [-1.619, 4.675, 2.296], [-3.239, 1.87, 2.296], [-6.478, 0.0, 2.929], [-8.097, 2.805, 2.929], [-3.239, 0.0, 2.929], [-4.858, 2.805, 2.929], [0.0, 0.0, 2.929], [-1.619, 2.805, 2.929], [-6.492, -0.002, 4.912], [-8.101, 2.795, 4.923], [-3.231, -0.013, 4.967], [-4.868, 2.8, 4.915], [-0.003, 0.003, 4.916], [-1.598, 2.803, 4.929], [-8.109, 4.668, 5.518], [0.013, 1.854, 5.558], [-4.896, 4.664, 5.495], [-6.486, 1.86, 5.531], [-1.578, 4.659, 5.533], [-3.235, 1.899, 5.481], [-3.244, 5.617, 7.75], [-3.241, 1.892, 7.489], [-8.13, 4.657, 7.49], [-6.47, 1.85, 7.512], [-9.698, 1.831, 7.553], [0.034, 5.601, 8.25], [-1.596, 4.675, 7.576], [-6.529, -0.012, 8.159], [-8.083, 2.793, 8.098], [-4.867, 2.809, 8.158], [-4.888, 4.692, 7.512], [-1.604, 2.775, 8.182], [-5.309, 4.447, 11.141], [-7.878, 2.99, 10.07], [-4.89, 2.877, 10.072], [-6.746, -0.05, 10.107], [-1.625, 2.622, 10.095], [-9.521, 5.454, 10.26], [-8.097, 4.442, 10.949], [-6.331, 1.722, 10.959], [-3.31, 2.329, 11.156], [-1.203, 4.189, 11.24], [-0.441, 1.522, 11.31], [-4.296, 0.516, 11.419], [-4.324, 0.595, 13.187], [-6.824, 4.761, 13.183], [-9.202, 3.383, 13.044], [-4.36, 3.337, 13.331], [-6.757, 1.95, 13.39], [-1.966, 2.005, 13.352], [-2.044, 4.846, 13.412], [-9.226, 0.546, 13.494], [-5.131, 4.829, 15.48], [-5.142, 1.959, 15.583], [-0.374, 4.775, 15.593], [-0.284, 2.032, 15.536], [-7.539, 0.499, 15.548], [-2.819, 3.393, 15.486], [-7.703, 3.422, 15.474], [-2.69, 0.652, 15.6], [-1.107, 0.582, 17.701], [-5.985, 0.574, 17.672], [-5.949, 3.45, 17.712], [-1.067, 3.315, 17.851], [-3.534, 2.023, 17.787], [-8.348, 2.0, 17.656], [-3.488, 4.769, 17.72], [-8.419, 4.778, 17.722], [-9.253, 3.407, 19.993], [-4.318, 3.438, 19.908], [-4.424, 0.559, 19.864], [-9.3, 0.632, 19.86], [-1.97, 4.789, 20.022], [-6.852, 4.783, 19.923], [-2.008, 2.003, 20.102], [-6.874, 2.041, 19.904]]}}, {"contact_face": "(001)", "contact_strains_percent": [2.6, -1.2], "area_angstrom2": 45.4, "formula": "O45Pt34V14Zn45", "electron_barrier_eV": -1.18, "hole_barrier_eV": 3.68, "interface_energy_J_per_m2": 1.17, "rough_electron_barrier_at_the_opposite_face_eV": 0.71, "k_mesh": [6, 4, 1], "largest_force_eV_per_angstrom": 0.093, "relaxation_settled": true, "thickest_mixed_layer_angstrom": 1.0, "contact_atoms": 48, "contact_atoms_over_3.6_angstrom_from_the_semiconductors": 30, "structure_from_the_learned_potential": {"lattice_angstrom": [[0.0, 5.61, 0.0], [-8.097, -2.805, 0.0], [-2.511, 0.112, 39.232]], "species": ["Pt", "Pt", "Pt", "Pt", "Pt", "Pt", "V", "Zn", "V", "V", "Pt", "O", "O", "O", "O", "O", "Zn", "Zn", "Zn", "Zn", "O", "O", "O", "O", "O", "Zn", "Zn", "Zn", "Zn", "Zn", "O", "O", "O", "O", "O", "Zn", "Zn", "Zn", "Zn", "Zn", "O", "O", "O", "O", "O", "Zn", "Zn", "Zn", "Zn", "Zn", "O", "O", "O", "O", "O", "Zn", "Zn", "Zn", "Zn", "Zn", "O", "O", "O", "O", "O", "Zn", "Zn", "Zn", "Zn", "Zn", "O", "O", "O", "O", "O", "Zn", "Zn", "Zn", "Zn", "Zn", "Zn", "Zn", "O", "O", "O", "O", "O", "Zn", "Zn", "Zn", "Zn", "O", "O", "O", "O", "O", "V", "Zn", "Zn", "Zn", "Zn", "V", "Pt", "Pt", "Pt", "Pt", "Pt", "Pt", "Pt", "Pt", "V", "V", "Pt", "V", "Pt", "Pt", "Pt", "Pt", "Pt", "Pt", "V", "V", "V", "Pt", "Pt", "Pt", "Pt", "Pt", "Pt", "Pt", "Pt", "Pt", "V", "V", "V", "Pt", "Pt", "Pt"], "cartesian_positions_angstrom": [[-7.337, 1.371, -14.374], [-4.67, 1.4, -14.095], [-1.978, 1.378, -14.012], [-4.658, -1.469, -14.019], [-1.934, 4.17, -14.029], [-7.322, -1.417, -13.945], [-0.433, -0.131, -12.398], [-0.645, 2.685, -12.226], [-6.044, -0.046, -12.189], [-3.519, 2.832, -12.102], [-3.388, 0.009, -12.021], [-7.172, 1.317, -11.723], [-2.004, 2.887, -10.873], [-6.347, -0.984, -10.798], [-4.637, 2.728, -10.738], [-0.441, 0.284, -10.704], [-6.636, 2.622, -10.143], [-1.914, 4.706, -10.046], [-4.52, -0.873, -9.982], [-3.107, 1.451, -9.925], [-6.483, 1.942, -8.328], [-1.648, 4.648, -8.141], [-4.834, -0.938, -8.113], [-3.236, 1.826, -8.074], [-8.092, -0.946, -8.07], [-6.534, 0.038, -7.633], [-0.018, 0.033, -7.531], [-1.556, 2.767, -7.506], [-4.886, 2.777, -7.505], [-3.225, -0.04, -7.371], [-6.465, 0.024, -5.606], [-3.241, -0.003, -5.456], [-4.866, 2.806, -5.552], [0.004, -0.013, -5.548], [-1.627, 2.808, -5.523], [0.02, 1.874, -4.938], [-4.898, -0.933, -4.903], [-6.483, 1.858, -4.905], [-1.596, 4.664, -4.888], [-3.24, 1.892, -4.892], [0.0, 1.87, -2.929], [-4.858, -0.935, -2.929], [-6.478, 1.87, -2.929], [-1.619, 4.675, -2.929], [-3.239, 1.87, -2.929], [-6.478, 0.0, -2.296], [-3.239, 0.0, -2.296], [-4.858, 2.805, -2.296], [0.0, 0.0, -2.296], [-1.619, 2.805, -2.296], [-6.478, 0.0, -0.316], [-3.239, 0.0, -0.316], [-4.858, 2.805, -0.316], [0.0, 0.0, -0.316], [-1.619, 2.805, -0.316], [0.0, 1.87, 0.316], [-4.858, -0.935, 0.316], [-6.478, 1.87, 0.316], [-1.619, 4.675, 0.316], [-3.239, 1.87, 0.316], [0.0, 1.87, 2.296], [-4.858, -0.935, 2.296], [-6.478, 1.87, 2.296], [-1.619, 4.675, 2.296], [-3.239, 1.87, 2.296], [-6.478, 0.0, 2.929], [-3.239, 0.0, 2.929], [-4.858, 2.805, 2.929], [0.0, 0.0, 2.929], [-1.619, 2.805, 2.929], [-6.478, -0.012, 4.915], [-3.224, -0.001, 4.962], [-4.844, 2.807, 4.905], [-0.02, -0.009, 4.966], [-1.628, 2.833, 4.946], [-0.011, 1.884, 5.472], [-4.862, -0.946, 5.486], [-6.454, 1.864, 5.451], [-1.629, 4.672, 5.582], [-3.242, 1.879, 5.504], [-3.379, 0.045, 8.041], [-7.969, 2.828, 7.926], [-6.394, 1.854, 7.439], [-4.902, -0.968, 7.492], [-3.272, 1.891, 7.512], [-0.003, 1.889, 7.49], [-1.628, 4.687, 7.739], [-6.489, 0.006, 8.058], [-4.849, 2.822, 8.182], [-1.633, 2.649, 8.2], [-1.578, 4.757, 9.901], [-6.385, 0.217, 10.023], [-7.769, 2.612, 9.958], [-1.731, 2.852, 10.16], [-5.033, 2.902, 10.183], [-3.371, 0.019, 10.073], [-6.334, 1.807, 10.769], [-5.706, -1.044, 11.337], [-3.275, 2.859, 11.515], [-0.462, 2.804, 11.714], [-0.452, 0.225, 11.829], [-3.12, 0.117, 11.804], [-7.094, 1.488, 13.219], [-4.466, 1.489, 13.368], [-4.429, -1.319, 13.447], [-7.118, -1.285, 13.451], [-1.758, 4.297, 13.466], [-1.787, 1.544, 13.546], [-5.827, 2.85, 15.333], [-0.329, 2.974, 15.362], [-5.781, 0.114, 15.409], [-0.379, 0.085, 15.412], [-3.122, 0.095, 15.398], [-3.096, 2.907, 15.424], [-7.135, 1.511, 17.355], [-4.453, -1.313, 17.33], [-1.734, 1.506, 17.329], [-7.142, -1.302, 17.327], [-4.441, 1.508, 17.338], [-1.741, 4.302, 17.334], [-3.09, 0.093, 19.286], [-0.393, 2.905, 19.289], [-5.788, 2.907, 19.282], [-0.399, 0.087, 19.288], [-5.788, 0.095, 19.284], [-3.094, 2.925, 19.288], [-1.742, 4.307, 21.274], [-7.124, -1.32, 21.207], [-4.452, 1.512, 21.215], [-1.742, 1.504, 21.21], [-7.143, 1.492, 21.255], [-4.43, -1.289, 21.264], [-5.796, 0.104, 23.174], [-3.121, 2.882, 23.163], [-0.369, 0.12, 23.167], [-3.126, 0.233, 23.204], [-0.346, 2.774, 23.182], [-5.778, 2.92, 23.204]]}, "structure_relaxed_in_r2scan": {"lattice_angstrom": [[0.0, 5.61, 0.0], [-8.097, -2.805, 0.0], [-2.513, 0.113, 39.191]], "species": ["Pt", "Pt", "Pt", "Pt", "Pt", "Pt", "V", "Zn", "V", "V", "Pt", "O", "O", "O", "O", "O", "Zn", "Zn", "Zn", "Zn", "O", "O", "O", "O", "O", "Zn", "Zn", "Zn", "Zn", "Zn", "O", "O", "O", "O", "O", "Zn", "Zn", "Zn", "Zn", "Zn", "O", "O", "O", "O", "O", "Zn", "Zn", "Zn", "Zn", "Zn", "O", "O", "O", "O", "O", "Zn", "Zn", "Zn", "Zn", "Zn", "O", "O", "O", "O", "O", "Zn", "Zn", "Zn", "Zn", "Zn", "O", "O", "O", "O", "O", "Zn", "Zn", "Zn", "Zn", "Zn", "Zn", "Zn", "O", "O", "O", "O", "O", "Zn", "Zn", "Zn", "Zn", "O", "O", "O", "O", "O", "V", "Zn", "Zn", "Zn", "Zn", "V", "Pt", "Pt", "Pt", "Pt", "Pt", "Pt", "Pt", "Pt", "V", "V", "Pt", "V", "Pt", "Pt", "Pt", "Pt", "Pt", "Pt", "V", "V", "V", "Pt", "Pt", "Pt", "Pt", "Pt", "Pt", "Pt", "Pt", "Pt", "V", "V", "V", "Pt", "Pt", "Pt"], "cartesian_positions_angstrom": [[-7.316, 1.384, -14.326], [-4.671, 1.421, -14.041], [-1.959, 1.396, -13.995], [-4.666, -1.47, -13.989], [-1.916, 4.153, -14.006], [-7.318, -1.41, -13.94], [-0.415, -0.151, -12.411], [-0.648, 2.609, -12.131], [-6.053, -0.03, -12.186], [-3.556, 2.833, -12.126], [-3.365, 0.009, -12.022], [-7.24, 1.293, -11.668], [-2.01, 2.888, -10.817], [-6.329, -0.952, -10.772], [-4.638, 2.712, -10.717], [-0.431, 0.306, -10.717], [-6.629, 2.634, -10.16], [-1.904, 4.715, -10.065], [-4.506, -0.886, -10.007], [-3.105, 1.442, -9.938], [-6.485, 1.949, -8.324], [-1.65, 4.66, -8.141], [-4.823, -0.933, -8.121], [-3.237, 1.824, -8.073], [-8.089, -0.936, -8.025], [-6.52, 0.047, -7.656], [-0.017, 0.033, -7.542], [-1.567, 2.779, -7.52], [-4.884, 2.782, -7.518], [-3.224, -0.034, -7.374], [-6.459, 0.027, -5.603], [-3.238, -0.002, -5.449], [-4.866, 2.808, -5.553], [0.006, -0.013, -5.543], [-1.628, 2.811, -5.519], [0.023, 1.879, -4.956], [-4.896, -0.932, -4.91], [-6.481, 1.86, -4.911], [-1.594, 4.667, -4.893], [-3.24, 1.894, -4.9], [0.0, 1.87, -2.929], [-4.858, -0.935, -2.929], [-6.478, 1.87, -2.929], [-1.619, 4.675, -2.929], [-3.239, 1.87, -2.929], [-6.478, 0.0, -2.296], [-3.239, 0.0, -2.296], [-4.858, 2.805, -2.296], [0.0, 0.0, -2.296], [-1.619, 2.805, -2.296], [-6.478, 0.0, -0.316], [-3.239, 0.0, -0.316], [-4.858, 2.805, -0.316], [0.0, 0.0, -0.316], [-1.619, 2.805, -0.316], [0.0, 1.87, 0.316], [-4.858, -0.935, 0.316], [-6.478, 1.87, 0.316], [-1.619, 4.675, 0.316], [-3.239, 1.87, 0.316], [0.0, 1.87, 2.296], [-4.858, -0.935, 2.296], [-6.478, 1.87, 2.296], [-1.619, 4.675, 2.296], [-3.239, 1.87, 2.296], [-6.478, 0.0, 2.929], [-3.239, 0.0, 2.929], [-4.858, 2.805, 2.929], [0.0, 0.0, 2.929], [-1.619, 2.805, 2.929], [-6.479, -0.012, 4.907], [-3.223, -0.0, 4.951], [-4.845, 2.808, 4.894], [-0.021, -0.009, 4.953], [-1.628, 2.838, 4.942], [-0.013, 1.883, 5.486], [-4.859, -0.945, 5.494], [-6.455, 1.867, 5.46], [-1.629, 4.678, 5.605], [-3.242, 1.881, 5.517], [-3.382, 0.055, 8.085], [-7.948, 2.833, 7.978], [-6.383, 1.857, 7.441], [-4.898, -0.962, 7.49], [-3.271, 1.893, 7.518], [-0.002, 1.888, 7.5], [-1.623, 4.707, 7.762], [-6.487, 0.013, 8.062], [-4.843, 2.834, 8.204], [-1.632, 2.657, 8.214], [-1.58, 4.79, 9.935], [-6.401, 0.191, 10.041], [-7.694, 2.558, 9.989], [-1.743, 2.871, 10.159], [-5.021, 2.908, 10.193], [-3.466, 0.017, 10.116], [-6.279, 1.748, 10.819], [-5.712, -1.096, 11.338], [-3.271, 2.866, 11.505], [-0.466, 2.8, 11.722], [-0.459, 0.212, 11.833], [-3.113, 0.112, 11.827], [-7.108, 1.463, 13.229], [-4.49, 1.509, 13.31], [-4.435, -1.327, 13.441], [-7.123, -1.302, 13.463], [-1.776, 4.274, 13.474], [-1.799, 1.556, 13.538], [-5.81, 2.842, 15.328], [-0.329, 2.976, 15.361], [-5.788, 0.104, 15.43], [-0.389, 0.097, 15.436], [-3.14, 0.11, 15.398], [-3.094, 2.898, 15.463], [-7.136, 1.515, 17.354], [-4.456, -1.311, 17.329], [-1.731, 1.506, 17.318], [-7.141, -1.303, 17.318], [-4.441, 1.506, 17.341], [-1.744, 4.306, 17.316], [-3.097, 0.095, 19.281], [-0.393, 2.903, 19.288], [-5.797, 2.902, 19.275], [-0.404, 0.081, 19.284], [-5.794, 0.097, 19.275], [-3.091, 2.934, 19.281], [-1.744, 4.308, 21.281], [-7.124, -1.326, 21.2], [-4.456, 1.524, 21.207], [-1.744, 1.508, 21.186], [-7.147, 1.491, 21.252], [-4.431, -1.282, 21.25], [-5.797, 0.105, 23.147], [-3.11, 2.897, 23.127], [-0.384, 0.112, 23.134], [-3.129, 0.245, 23.191], [-0.34, 2.769, 23.174], [-5.778, 2.916, 23.195]]}}], "notes_on_the_results": {"notes": ["at electron barriers under 0.37 eV the Fermi level is inside r²SCAN's own conduction band, whose electrons may hold the barrier up", "in 1 of its 2 cells the two crystals have mixed, so the interface isn't abrupt: the barrier there is that of the mixed layer found, and not of the contact's own crystal and face, and the interface energy includes the heat of that reaction, as far as this thin cell and short search let it go", "the search could add or remove atoms at the chemical potentials given, as if from a reservoir, and the interface energy includes what that gained; had the two crystals been their only source, with pure elements left over, the same cells would give 1.56 J/m², or less if those elements reacted in turn"]}, "run_times": ["structure search with the learned potential PET-MAD, 3 runs (138 to 178 atoms): 639 to 745 s each on 16 vCPUs (AMD EPYC).", "r²SCAN relaxation in our DFT code, 2 runs (138 to 151 atoms): 153 to 213 s each on 16 vCPUs (AMD EPYC, Intel Xeon).", "r²SCAN single point in our DFT code (151 atoms): 2,571 s on 16 vCPUs (Intel Xeon).", "r²SCAN single point in our DFT code (138 atoms): 216 s on 16 vCPUs (AMD EPYC)."]}